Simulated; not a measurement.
{"formula": "Gd2Be2GeO7", "space_group": "P-42_1m", "property": "magnetic ground state among collinear orders", "method": {"name": "r²SCAN", "program": "dft", "known_error": "On compounds whose moments are Gd's in our tests, it told rightly whether a magnet has a net moment or is an antiferromagnet in 74 of 88, and gave a net moment to 14 of the 68 antiferromagnets. Its competing phases and elements may have used one too. Put on one zero, their energies agreed within 0.13 meV per atom in nine of ten, but about one magnetic run in fifty ended in another state."}, "notes": ["The moments are spins alone, and a site's is that within a sphere whose radius is about 0.4 of its atom's shortest bond.", "The gap in r²SCAN is typically 20 to 30% too narrow, by our tests."], "caution": "Some of these results are doubtful; see the notes after them.", "values": {"magnetic_order": "antiferromagnetic", "kind_of_order_is_decided_in_this_method": false, "net_moment_μB_per_formula_unit": 0.0, "site_moments_μB": {"Gd": [6.87, -6.87]}, "list_of_orders": [{"order": "spins opposed in all of the Gd–Gd pairs at 3.35 Å, half at 3.97 Å, all at 4.83 Å and all at 5.62 Å", "energy_meV_per_magnetic_atom": -1.0}, {"order": "spins opposed in all of the Gd–Gd pairs at 3.35 Å, half at 3.97 Å, all at 4.83 Å and none at 5.62 Å", "energy_meV_per_magnetic_atom": -1.0}, {"order": "the ground state's order (spins opposed in all of the Gd–Gd pairs at 3.35 Å, half at 3.97 Å, none at 4.83 Å and all at 5.62 Å)", "energy_meV_per_magnetic_atom": -1.0}, {"order": "spins opposed in all of the Gd–Gd pairs at 3.35 Å, half at 3.97 Å, none at 4.83 Å and none at 5.62 Å", "energy_meV_per_magnetic_atom": -1.0}, {"order": "parallel spins", "energy_meV_per_magnetic_atom": 0}]}, "structure": {"cell": {"a": 7.464, "c": 4.826}, "sites": [["Gd", "4e", 0.1588, 0.6588, 0.4957], ["Be", "4e", 0.3653, 0.8653, 0.0451], ["Ge", "2a", 0, 0, 0], ["O", "2c", 0, 0.5, 0.8203], ["O", "4e", 0.3577, 0.8577, 0.7181], ["O", "8f", 0.08, 0.1719, 0.7889]], "relaxed_in": "r²SCAN", "starting_structure": "a measured one from the Crystallography Open Database"}, "measured": ["The measured magnetic order is antiferromagnetic, down to 0.49 K, by magnetic susceptibility and magnetisation, on a powder (Pula et al., arXiv:2505.04868, 2025).", "A real order can be non-collinear, or repeat over a longer distance than any of the few arrangements that are calculated."], "ground_state": {"method": "r²SCAN", "program": "dft", "energy_above_hull_meV_per_atom": 0}, "notes_on_the_results": {"notes": ["By their coarse meshes of k-points, the list's energies can be several meV off.", "The magnetic order is undecided, since the lowest states are too close to rank with confidence. One of them has a net moment of 7.0 μB per formula unit, and the values are for another. Spins are opposed in all of the Gd–Gd pairs at 3.35 Å and in half at 3.97 Å. The spins form alternating (100) layers, 1.4 to 2.4 Å apart.", "This is the lowest state found from 11 collinear starts. The list's distances and energies, per Gd, are from rougher runs with fewer k-points, on the structure relaxed from parallel spins. With the full k-points, and relaxed only where that promised a gain, this state lies 1.0 meV per Gd below parallel spins. Relaxing this order promised next to no gain, so its structure is the one to which the parallel start relaxed. In the rougher runs, an opposed order at −1.0 meV per Gd has a gap in r²SCAN that is 0.16 eV wider than parallel spins'. The list leaves out further states, from −0.6 up."]}}